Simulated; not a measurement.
{"formula": "Ca2BiAt", "space_group": "R-3m", "property": "orbital make-up of the electronic states", "method": {"name": "r²SCAN+rVV10, with Löwdin's projections of the states", "program": "our DFT code", "known_error": "In our tests on 61 crystals, our DFT code and VASP agreed within 0.05 eV on a centre and 1 point on a share nine times in ten, but another choice of orbitals often changes a share by 10 to 60% of itself, and typically moves a centre by 0.1 eV, or by 0.3 for an early metal's d and 0.7 for a metal's p."}, "notes": ["Our DFT code projects the states on free atoms' orbitals, made orthogonal by Löwdin's method, and our own script averages over energy, so counts and shares are approximate.", "A shell's centre is the mean energy of the middle 80% of its filled states, over all its element's atoms, and its marks are the means around their 10% and 90% points. Its count includes its share of the bonds, so a formally empty shell has one too.", "Energies are from the valence-band top, and states are counted down to −17 eV. A shell may have gaps between its marks, so its centre is a mean and needn't be a level. Weight in a distant band can pull a mark far out, and the centre too.", "The shares of the highest filled and the lowest empty state are means over any states that are degenerate with them. Those within 0.3 eV can differ, since a flatter band nearby can outweigh that state.", "The rest of the states lies in shells that aren't named, such as most elements' outer s, or in no orbital, as between the atoms. At the lowest empty state it is so large that the named shells are a poor description. Most metals' empty p shells aren't projected on, so their neighbours' counts and shares take in part of that weight.", "The empty d shell of Ca is projected on for the shares, and not for the counts.", "The d shell of Ca is wide enough to take in part of the neighbours' states, so its weight in the filled states can be too high.", "These states are calculated without spin–orbit coupling, which would split At 6p and Bi 6p, and could mix or swap the make-up of the band edges.", "The remaining notes are on the crystal's structure and ground state.", "Nearly all the compounds of At from which the hull is built are copies of like elements' compounds, so a missing competing phase is likelier than usual.", "Spin–orbit coupling, left out unless a result names it, is strong in At. In our r²SCAN tests it raised four astatides' formation energies by 0.2 eV per At atom, lowered KAtF₄'s by as much, and narrowed the astatides' gaps by up to 0.9 eV.", "The ground state's two gaps alone don't show whether spin–orbit coupling has inverted the bands.", "Without spin–orbit coupling, the gap in r²SCAN+rVV10 of a compound of Pb, Bi or Po can be far wider than the real one, as it is in PbTe and Bi₂Te₃.", "With spin–orbit coupling a gap in r²SCAN+rVV10 is usually too narrow, unless the bands are inverted, so it needn't be nearer the real one than the gap without."], "values": {"filled_shells": {"Bi 6s": {"electrons_per_atom": 1.8, "centre_eV": -9.71, "lower_mark_eV": -9.9, "upper_mark_eV": -9.4}, "Bi 6p": {"electrons_per_atom": 5.0, "centre_eV": -1.03, "lower_mark_eV": -2.1, "upper_mark_eV": -0.4}, "At 6p": {"electrons_per_atom": 5.7, "centre_eV": -3.8, "lower_mark_eV": null, "upper_mark_eV": -2.9}}, "shares_within_0.3_eV_of_the_valence_band_top_percent": {"Bi 6p": 66, "Ca 3d": 31, "At 6p": 2, "the rest": 1}, "shares_within_0.3_eV_of_the_conduction_band_bottom_percent": {"Ca 3d": 70, "Bi 6s": 3, "Bi 6p": 1, "At 6p": 1, "the rest": 25}, "shares_of_the_highest_filled_state_percent": {"Bi 6p": 66, "Ca 3d": 28, "At 6p": 5, "the rest": 1}, "shares_of_the_lowest_empty_state_percent": {"Bi 6s": 15, "Ca 3d": 5, "the rest": 81}}, "structure": {"cell": {"a": 4.691, "c": 22.892}, "sites": [["Ca", "6c", 0, 0, 0.265], ["Bi", "3a", 0, 0, 0], ["At", "3b", 0, 0, 0.5]], "relaxed_in": "r²SCAN+rVV10", "starting_structure": "a guess, made by putting other elements into another crystal's structure, with its cell estimated from like compounds, by learned potentials and a fit to DFT's volumes"}, "ground_state": {"method": "r²SCAN+rVV10", "program": "our DFT code", "energy_above_hull_meV_per_atom": 17, "magnetic_order": "none"}, "notes_on_the_results": {"notes": ["Part of At 6p lies far down, among the s bands, which pull its lower mark down to −4.5 eV, so that isn't given as a value."]}, "run_times": {"this_property": ["Our DFT code, r²SCAN+rVV10 single point with density of states, 2 runs (4 atoms, 6×6×6 k-mesh, 14×14×14 k-mesh for the density of states): 15 to 18 s each on 16 vCPUs (Intel Xeon).", "Of these, the runs added for the analysis of the shells (methods run: r²SCAN+rVV10) used 4.8 vCPU-minutes.", "Of these, the runs added for the analysis of the band edges (methods run: r²SCAN+rVV10) used 4.0 vCPU-minutes.", "A calculation may also rest on runs that weren't added for it."]}}